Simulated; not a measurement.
{"formula": "As8Se9", "space_group": "R-3m", "property": "relaxed structure and formation energy", "method": {"name": "r²SCAN+rVV10", "program": "dft", "known_error": "On layered crystals in our tests, it missed measured formation enthalpies by 0.08 eV per atom and volumes by 1.9% on average. Its competing phases and elements may have used one too. Put on one zero, their energies agreed within 0.13 meV per atom in nine of ten, but about one magnetic run in fifty ended in another state."}, "notes": ["A learned potential took the relaxation's first steps, and DFT finished it. No distortion of lower symmetry was looked for, except any that an order of spins or orbitals brings, so the crystal may be unstable against one.", "The hull is built from a list of measured and predicted phases of these elements, in the same method. Most of those were relaxed by a learned potential and then loosely by DFT, which in a few left the potential's cell as it was.", "A label such as As1 counts that element's sites, in the structure's order.", "The formation energy is relative to grey As and trigonal Se."], "caution": "Some of these results are doubtful; see the notes after them.", "values": {"formation_energy_eV_per_atom": -0.085, "energy_above_hull_meV_per_atom": 36, "cohesive_energy_eV_per_atom": 2.96, "band_gap_eV": 0.0, "states_at_fermi_level_per_eV_per_atom": 0.009, "unenhanced_sommerfeld_coefficient_mJ_per_K2_per_mol_of_atoms": 0.02, "density_g_per_cm3": 5.56, "volume_Å3_per_atom": 23.02, "magnetic_order": "none", "dimensions_of_bonding": 2, "is_polar": false, "nearest_neighbours_Å": {"As–As": 2.54, "As–Se": 2.61}, "neighbours": {"As1, As3 and As4": "6 Se at 2.61 to 2.79 Å [AsSe₆ octahedron, angles 85 to 92°]", "As2": "3 As at 2.54 Å", "Se1 and Se3": "6 As at 2.79 Å", "Se2, Se4 and Se5": "3 As at 2.61 to 2.62 Å"}, "lowest_mixture_of_other_formulas": [{"formula": "As2Se3", "space_group": "P2_1/c", "share_of_atoms": 0.882, "formation_energy_eV_per_atom": -0.137, "structure_is_from": "the Materials Project"}, {"formula": "As", "share_of_atoms": 0.118}], "energy_above_that_mixture_meV_per_atom": 36}, "structure": {"cell": {"a": 3.765, "c": 95.658}, "sites": [["As", "6c", 0, 0, 0.1163], ["As", "6c", 0, 0, 0.1735], ["As", "6c", 0, 0, 0.3517], ["As", "6c", 0, 0, 0.4131], ["Se", "3a", 0, 0, 0], ["Se", "6c", 0, 0, 0.0646], ["Se", "6c", 0, 0, 0.2352], ["Se", "6c", 0, 0, 0.2998], ["Se", "6c", 0, 0, 0.465]], "relaxed_in": "r²SCAN+rVV10", "before_relaxation": {"source": "a guess, made by putting other elements into another crystal's structure, and relaxing or resizing it with learned potentials", "space_group": "R-3m", "cell": {"a": 3.777, "c": 100.378}, "sites": [["As", "6c", 0, 0, 0.1141], ["As", "6c", 0, 0, 0.1732], ["As", "6c", 0, 0, 0.3508], ["As", "6c", 0, 0, 0.4125], ["Se", "3a", 0, 0, 0], ["Se", "6c", 0, 0, 0.0647], ["Se", "6c", 0, 0, 0.2367], ["Se", "6c", 0, 0, 0.3014], ["Se", "6c", 0, 0, 0.4618]]}}, "notes_on_the_results": {"notes": ["The states at the Fermi level are averaged over about 0.1 eV. The mesh of k-points doesn't resolve so few, so they and the Sommerfeld coefficient are only rough.", "Through their 6 Se, As1, As3 and As4 each share edges with 9 As, and corners with 3 As (As–Se–As 180°).", "The strongest bonds, judged by their lengths, form layers, and the shortest contact between those is As–Se at 3.47 Å.", "Another structure of this formula, one built by analogy with a form of As₈S₉, in space group P2/c, made of separate As₄Se₄ and As₄Se₅ groups, lies 14 meV per atom below the crystal. That structure has a formation energy of −0.098 eV per atom and 27.8 Å³ per atom, and is listed with 34 atoms in its primitive cell. On its own mesh of k-points, that structure's gap is 1.3 eV in r²SCAN+rVV10.", "No moments survive from a start with parallel spins.", "Any gap is under 0.05 eV, as the valence and conduction bands touch or nearly do. They are at most 0.02 eV apart.", "Its bands, in r²SCAN+rVV10, touch or overlap only slightly, and that functional can close a real gap."]}, "run_times": {"relaxation_and_ground_state": ["The learned potential PET-MAD, first guess at the structure, which DFT may not use (17 atoms): 12 s on 4 vCPUs (AMD EPYC).", "r²SCAN+rVV10 single point, 3 runs (17 atoms, 49 k-points): from 12 s (light settings) to 34 s (spin-polarised) on 4 vCPUs (AMD EPYC), summing to 63 s.", "r²SCAN+rVV10 relaxation, 2 runs (17 atoms): 20 s (64 k-points, 8 steps) and 41 s (100 k-points, 5 steps) on 16 vCPUs.", "r²SCAN+rVV10 single point with band energies, 3 runs (17 atoms, 64 k-points): from 9 s (bands at 21 k-points) to 42 s (bands at 266 k-points) on 16 vCPUs (AMD EPYC), summing to 66 s.", "r²SCAN+rVV10 single point with band energies (17 atoms, 64 k-points, bands at 7 k-points): 19 s on 4 vCPUs (AMD EPYC).", "Together these used 40 vCPU-minutes."]}}